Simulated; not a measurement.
{"material": "amorphous Si₅₇C₃₇H₆ at 2.329 g/cm³", "family": "covalent amorphous films", "design": {"base": "Si", "second": "H", "second_percent": 6, "third": "C", "third_percent": 37, "fourth": null, "fourth_percent": 0, "packing": 94}, "nominal_atomic_percent": {"C": 37.0, "H": 6.0, "Si": 57.0}, "method": "One cell of this glass, which learned potentials quenched from the melt and DFT then relaxed. One cell's values scatter about the glass's. Springs hindered gas molecules from forming while it was hot, and where there is Si they also hinder any O from bonding to C or H. The density is an input. So fast a quench leaves far more dangling bonds than a real film has, and the composition may really crystallise or unmix. VASP then calculated the cells in r²SCAN+rVV10 at one k-point, without spin. A cell counts as relaxed if no force is over 0.15 eV/Å. A learned potential proposes how the ions follow a strain or a field, and directions in which it slides are pinned. That can leave one cell's modulus a fifth too high. The moduli are Voigt's averages, an upper bound. Neighbours are counted within 0.4 Å of the sum of their covalent radii but not across four-membered rings, and their means are over the atoms other than hydrogen. The mean bond length averages each kind of bond's median, and leaves out bonds to hydrogen. The formation energy is from the elements' crystals and molecules, whose runs had their own cutoff and k-meshes, with no correction. The electrons' responses are plain r²SCAN's. The spectrum is of independent electrons on a finer mesh, with the empty bands raised by HSE06's shift. The index is at 633 nm, from ε∞ in a finite field, with that spectrum's dispersion. A defect's absorption can pull a cell's index below √ε∞.", "check_against_measurements": {"summary": "Against measurements on deposited films, at their measured densities, this method's mean error, and its root-mean-square error in a change, were: Young's modulus 15% high and 31% (9 cases, and 4 with no value); index 31% high and 76% (10 cases, and 7 with no value); dielectric constant κ 4% low and 23% (13 cases, and 1 with no value). Over amorphous materials of all sorts, they were 1% high and 2% for 50 bond lengths, and 1% high and 13% for 53 coordination numbers. The index did no better than predicting no change. No formation energy or thermal conductivity was compared.", "properties": {"Young's modulus": {"bar": "missed, with an error in a change of 31%, against a bar of 22% and 143% for predicting no change", "least_change_taken_as_resolved": "37%"}, "dielectric constant κ": {"bar": "missed, with an error in a change of 23%, against a bar of 15% and 40% for predicting no change", "least_change_taken_as_resolved": "27%"}, "mean bond length": {"bar": "missed, with an error in a change of 2.7% among films, against a bar of 2% and 22% for predicting no change", "least_change_taken_as_resolved": "4%"}, "mean coordination number": {"bar": "missed, with an error in a change of 13% (15% among films), against a bar of 10% and 69% for predicting no change", "least_change_taken_as_resolved": "17%"}}, "failed": {"refractive index": "an error in a change of 76%, against a bar of 3.5% and 18% for predicting no change"}}, "doubts": ["Its gap in r²SCAN is under 0.25 eV on the spectrum's finer mesh, and defect levels often inflate such a cell's ε∞, which here is 9.0."], "atoms_in_the_cell": {"C": 38, "H": 6, "Si": 59}, "density_g_per_cm3": 2.329, "youngs_modulus_gpa": 165.581, "mean_coordination": 3.845, "mean_bond_length_angstrom": 2.029, "formation_energy_ev_per_atom": 0.228, "pressure_gpa": -8.909, "static_dielectric_constant": 12.967, "refractive_index": 3.113, "bulk_modulus_gpa": 74.128, "shear_modulus_gpa": 73.414, "electronic_dielectric_constant": 8.994, "hse06_gap_between_levels_at_gamma_ev": 0.71, "failures": [], "structure_from_the_learned_potential": {"cubic_cell_side_angstrom": 11.475, "positions_angstrom": {"C": [[9.288, 8.8, 8.853], [9.334, 4.114, 7.771], [10.272, 6.19, 9.758], [10.907, 0.504, 10.906], [2.835, 2.395, 7.22], [11.178, 8.593, 0.012], [8.152, 7.355, 11.349], [11.118, 3.646, 5.114], [8.834, 4.289, 4.619], [6.988, 5.379, 2.084], [0.452, 2.486, 1.784], [6.175, 9.432, 10.165], [4.187, 1.417, 4.345], [6.334, 0.692, 0.327], [9.23, 1.554, 6.041], [10.719, 3.398, 10.485], [8.393, 1.738, 9.305], [4.525, 3.896, 0.435], [1.934, 11.059, 7.905], [10.018, 3.474, 3.944], [1.541, 5.563, 11.08], [7.0, 1.679, 3.695], [10.037, 5.129, 1.221], [11.372, 1.83, 8.006], [3.203, 8.272, 11.318], [3.482, 4.711, 8.426], [0.777, 4.764, 8.178], [10.248, 6.79, 6.742], [10.624, 10.121, 6.308], [8.889, 2.164, 1.069], [0.958, 0.929, 5.145], [2.052, 2.482, 10.175], [1.269, 7.87, 8.886], [7.778, 4.43, 10.628], [5.332, 6.286, 10.329], [5.29, 2.673, 9.588], [7.477, 6.594, 8.427], [8.07, 8.444, 5.907]], "H": [[7.231, 9.686, 1.262], [1.455, 10.63, 0.633], [1.785, 9.734, 5.426], [6.091, 1.116, 6.168], [10.418, 8.214, 4.249], [2.728, 7.661, 6.548]], "Si": [[8.88, 2.919, 10.768], [0.859, 0.832, 3.102], [10.932, 3.536, 8.601], [9.913, 4.914, 6.114], [10.097, 6.462, 2.563], [9.753, 7.88, 10.377], [7.106, 1.901, 1.688], [6.95, 7.142, 5.052], [0.996, 10.777, 6.129], [9.503, 0.361, 0.724], [6.23, 5.981, 7.093], [10.107, 0.76, 9.126], [2.973, 7.957, 8.001], [4.315, 6.953, 0.425], [1.525, 3.924, 4.718], [10.351, 10.883, 2.834], [8.066, 8.221, 1.516], [7.291, 10.601, 11.435], [3.275, 1.259, 2.657], [10.25, 10.132, 8.178], [2.622, 1.902, 5.417], [0.43, 2.136, 11.28], [6.561, 1.24, 9.772], [8.116, 5.675, 3.649], [5.91, 0.48, 4.813], [6.033, 10.587, 8.54], [3.883, 2.368, 10.886], [1.725, 1.473, 8.41], [2.206, 4.274, 7.043], [1.583, 7.557, 10.777], [8.229, 5.563, 0.61], [11.088, 1.973, 6.087], [8.652, 7.685, 7.579], [8.298, 2.574, 7.491], [6.116, 7.107, 2.367], [11.444, 6.52, 8.28], [5.82, 4.387, 10.534], [0.943, 9.776, 8.938], [2.034, 3.409, 2.391], [4.436, 3.147, 7.98], [10.233, 3.328, 2.062], [4.159, 9.719, 10.704], [8.656, 5.308, 9.11], [9.269, 11.214, 5.521], [5.504, 2.895, 4.166], [2.993, 5.044, 0.873], [10.454, 8.674, 1.782], [0.411, 10.335, 11.084], [4.431, 0.395, 0.528], [8.514, 2.436, 4.564], [4.429, 6.272, 8.626], [2.005, 4.427, 9.599], [6.201, 3.604, 6.504], [5.779, 3.85, 1.917], [6.762, 7.512, 10.034], [11.081, 5.136, 11.113], [10.024, 8.385, 5.656], [7.244, 10.168, 6.168], [3.616, 10.21, 8.361]]}}, "structure_relaxed_by_dft": {"cubic_cell_side_angstrom": 11.475, "positions_angstrom": {"C": [[9.21, 8.822, 8.876], [9.338, 4.114, 7.773], [10.275, 6.195, 9.758], [10.908, 0.506, 10.892], [2.826, 2.395, 7.21], [11.143, 8.623, 0.005], [8.147, 7.366, 11.352], [11.147, 3.661, 5.127], [8.855, 4.289, 4.615], [6.967, 5.379, 2.079], [0.458, 2.483, 1.781], [6.165, 9.426, 10.178], [4.202, 1.409, 4.34], [6.333, 0.665, 0.348], [9.238, 1.557, 6.048], [10.726, 3.405, 10.483], [8.389, 1.755, 9.311], [4.523, 3.884, 0.426], [1.933, 11.062, 7.922], [10.042, 3.466, 3.946], [1.545, 5.562, 11.062], [7.012, 1.68, 3.689], [10.045, 5.148, 1.223], [11.369, 1.833, 8.004], [3.209, 8.26, 11.314], [3.488, 4.694, 8.427], [0.776, 4.765, 8.165], [10.25, 6.785, 6.75], [10.632, 10.11, 6.328], [8.894, 2.172, 1.069], [0.952, 0.926, 5.131], [2.053, 2.49, 10.175], [1.265, 7.881, 8.863], [7.785, 4.436, 10.62], [5.339, 6.28, 10.34], [5.295, 2.664, 9.586], [7.472, 6.578, 8.424], [8.086, 8.434, 5.904]], "H": [[7.33, 9.716, 1.328], [1.45, 10.641, 0.651], [1.79, 9.727, 5.437], [6.096, 1.106, 6.182], [10.538, 8.214, 4.292], [2.774, 7.65, 6.546]], "Si": [[8.893, 2.929, 10.765], [0.836, 0.845, 3.086], [10.936, 3.535, 8.594], [9.928, 4.915, 6.124], [10.003, 6.513, 2.503], [9.737, 7.884, 10.361], [7.104, 1.89, 1.683], [6.929, 7.141, 5.059], [0.997, 10.78, 6.131], [9.515, 0.377, 0.716], [6.226, 5.963, 7.102], [10.096, 0.767, 9.106], [2.981, 7.953, 8.002], [4.309, 6.944, 0.441], [1.551, 3.968, 4.709], [10.282, 10.894, 2.84], [7.941, 8.232, 1.491], [7.302, 10.598, 11.376], [3.282, 1.26, 2.636], [10.228, 10.127, 8.208], [2.616, 1.906, 5.403], [0.431, 2.137, 11.27], [6.572, 1.248, 9.765], [8.066, 5.643, 3.656], [5.927, 0.46, 4.821], [6.043, 10.582, 8.535], [3.885, 2.348, 10.887], [1.72, 1.479, 8.418], [2.215, 4.267, 7.056], [1.618, 7.541, 10.738], [8.203, 5.558, 0.59], [11.098, 1.976, 6.091], [8.658, 7.681, 7.593], [8.304, 2.577, 7.498], [6.048, 7.093, 2.404], [11.45, 6.519, 8.28], [5.826, 4.382, 10.521], [0.914, 9.787, 8.932], [2.04, 3.425, 2.397], [4.435, 3.13, 7.978], [10.235, 3.323, 2.058], [4.148, 9.729, 10.696], [8.671, 5.311, 9.104], [9.259, 11.211, 5.587], [5.517, 2.884, 4.158], [2.99, 5.032, 0.858], [10.477, 8.696, 1.76], [0.423, 10.347, 11.083], [4.417, 0.369, 0.534], [8.543, 2.424, 4.555], [4.425, 6.264, 8.646], [1.996, 4.424, 9.59], [6.201, 3.588, 6.505], [5.767, 3.839, 1.896], [6.765, 7.516, 10.028], [11.088, 5.144, 11.097], [10.053, 8.38, 5.678], [7.234, 10.154, 6.183], [3.63, 10.212, 8.378]]}}, "run_times": ["melt and quenches on learned NEPs in LAMMPS, and an anneal on PET-MAD-S 1.6, 6 runs (102 to 103 atoms): 2,154 to 3,937 s each on 4 vCPUs (Intel Xeon).", "r²SCAN+rVV10 relaxation in VASP, 5 runs (102 to 103 atoms): 386 to 682 s each on 16 vCPUs (AMD EPYC, Intel Xeon).", "r²SCAN response to a field in VASP, 2 runs (102 to 103 atoms): 1,143 to 1,739 s each on 16 vCPUs (Intel Xeon).", "r²SCAN+rVV10 force constants in VASP, 2 runs (102 to 103 atoms): 607 to 1,416 s each on 16 vCPUs (AMD EPYC).", "r²SCAN+rVV10 elastic constants in VASP, 5 runs (102 to 103 atoms): 638 to 1,100 s each on 16 vCPUs (AMD EPYC, Intel Xeon).", "HSE06 levels in VASP, 3 runs (102 to 103 atoms): 93 to 717 s each on 16 vCPUs (AMD EPYC).", "r²SCAN optical spectrum in VASP, 3 runs (102 to 103 atoms): 290 to 540 s each on 16 vCPUs (AMD EPYC, Intel Xeon).", "r²SCAN response to a field in VASP, with no result: 100 s on 16 vCPUs (Intel Xeon)."]}